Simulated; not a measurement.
{"formula": "BaZn3As3", "space_group": "Pm-3n", "property": "Bader charges", "method": {"name": "r²SCAN, with Bader's analysis of the density", "program": "our DFT code", "known_error": "In our tests on over 100 crystals, our DFT code's and VASP's mean charges of an element differed by 0.01 e in the median, and by about 0.3 e at most, in perchlorates, where our DFT code's match a calculation with all the electrons."}, "notes": ["A Bader charge is not an oxidation state: in a salt it's usually smaller, and in an alloy it also counts how the atoms share the space.", "Our own script averages the atoms' charges, and gives any maximum of the density on a bond between two like atoms of a non-metal or metalloid to those atoms.", "Electrons between the atoms, as in an electride, count as an atom's unless the density has a maximum there."], "values": {"mean_charges_e": {"Ba": 1.51, "Zn": 0.43, "As": -0.94}, "mean_basin_volumes_Å3": {"Ba": 30.2, "Zn": 16.0, "As": 29.6}}, "structure": {"cell": {"a": 6.935}, "sites": [["Ba", "2a", 0, 0, 0], ["Zn", "6c", 0.25, 0, 0.5], ["As", "6d", 0.25, 0.5, 0]], "relaxed_in": "r²SCAN", "starting_structure": "a calculated one from the Alexandria database"}, "ground_state": {"method": "r²SCAN", "program": "our DFT code", "energy_above_hull_meV_per_atom": 58, "magnetic_order": "none"}, "run_times": {"this_property": ["Our DFT code, r²SCAN single point with Bader charges (14 atoms, 256 k-points): 35 s on 4 vCPUs (Intel Xeon)."]}}